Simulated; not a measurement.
{"material": "amorphous SiO₂/largely crystalline HfO₂ with an oxide layer of 75% Yb and 25% Mg", "family": "dipole layers between amorphous silica and largely crystalline hafnia", "design": {"dopant": "Mg", "codopant": "Yb", "share": 75}, "added_cations_1e14_per_cm2": {"Mg": 1.81, "Yb": 5.44}, "method": "Learned potentials made this structure. NEP89 quenched the two films, and PET-MAD relaxed them, and then, with every mass set to 25 u, melted the middle of the stack at 5000 K, held it at 3200 K for 4.5 ps, cooled it to 1400 K in 9 ps and then to 100 K, and relaxed it. r²SCAN in VASP at 420 eV (PAW, Γ point, dipole correction) then relaxed it for up to 12 steps, towards 0.12 eV/Å. Atoms tagged 0 stayed where the potentials put them, and those tagged 2 moved as one body. A threshold shift is the vacuum step of a blank, which is the same stack with a layer of HfO₂, less this stack's. The learned potential is poor for open 4f shells, so it melted Lu in place of Yb, and only the DFT relaxation tells the two apart. There Yb is trivalent, with its 4f electrons held in the core, so their levels are left out of the gap. Our DFT code has no PAW file of Eu, Gd or Yb with 4f in the core, so VASP calculated these cells. The undoped ones are our DFT code's.", "check_against_measurements": "This method missed its check: for six elements, differences between mean shifts were 0.32 V off, where 0.25 was allowed and predicting no change gives 0.44. That supports a large change's direction, and not its size. The other quantities are unchecked. No measured shift was compared for Yb.", "limits": "There is no silicon channel, gate metal or fixed charge, and the layer was put at the interface by hand. The potentials have no explicit long-range electrostatics. PET-MAD's energies favour large dipoles more than r²SCAN's do, so it probably exaggerates differences between layers. The slab's free faces can set its gap. The melt's height is fixed by an assumed volume for each oxide, which the added thickness mostly repeats.", "note": "This is one small glass. Its step scatters from glass to glass by 0.6 to 1.2 V, depending on the layer, so only the mean of many is a prediction. A state's shares are of its weight inside VASP's PAW spheres, and another division would give other shares.", "zero_of_the_shifts": "The blank only adds HfO₂ to HfO₂, which should shift nothing, yet its vacuum step lies 0.26 ± 0.05 V from that of the stack with no layer, for an unknown cause. So the zero of these shifts is unsure by about that much, and those from the blank were mostly more negative than the measured ones.", "threshold_shift_of_all_cells_V": {"mean": -0.277, "standard_error": 0.067, "cells": 126, "mean_from_the_stack_with_no_layer": -0.003}, "r2SCAN": {"vacuum_step_hafnia_less_silica_eV": -2.774, "slab_gap_eV": 3.446, "highest_filled_state_shares": {"O": 0.99, "Si": 0.0, "Hf": 0.0, "Mg": 0.0, "Yb": 0.01}, "lowest_empty_state_shares": {"O": 0.14, "Si": 0.0, "Hf": 0.86, "Mg": 0.0, "Yb": 0.0}, "threshold_shift_V": 1.435, "largest_force_left_eV_per_angstrom": 0.094, "dopants": {"Mg": {"effective_coordination_number": 3.92, "oxygen_bond_angstrom": 1.987, "share_of_its_oxygens_on_Si": 0.62, "share_of_its_oxygens_on_Hf": 0.38}, "Yb": {"effective_coordination_number": 5.03, "oxygen_bond_angstrom": 2.163, "share_of_its_oxygens_on_Si": 0.66, "share_of_its_oxygens_on_Hf": 0.45}}, "Si_O_Si_bridges": 39, "oxygens_on_one_Si": 18, "O_O_bonds": 0}, "structure_from_the_learned_potentials": {"cell_angstrom": [10.5, 10.5, 29.0], "elements": "O Si O O O O Si O O O Si O O O Si O O Si O Si O Si O O O Si O Si Si O Si Si O O O O Si O O O O O Si O O O O O Si Si Si Si O O O O O O O O Si O O Si Si Si O O Si O Si O Hf O O O Hf Hf Hf O O O Hf Hf O O O Hf Hf O O Hf O O O O Hf O O Hf Hf Hf O O O O O O Hf O Hf O O O O O Hf O Hf Hf O Hf O Hf O O O O O O Hf O Hf O O O O O Hf Hf O O O O Mg O O O O Yb Yb O Yb Yb Mg O O O O Yb Yb O O", "tags": "1010111101100101101110101000101111011100001000010010101001000001011011002222222111221221121211111221122211222111212121212121212122112212121112111111111111111111111", "positions_angstrom": [[8.113, 4.342, 12.057], [9.276, 6.598, 8.818], [1.357, 10.289, 10.32], [2.996, 5.014, 5.101], [6.821, 9.971, 10.537], [4.707, 8.663, 15.626], [1.599, 6.42, 14.517], [0.242, 0.107, 12.682], [1.563, 6.036, 6.832], [8.409, 6.293, 10.157], [0.244, 0.64, 11.143], [9.256, 2.443, 7.385], [2.486, 1.594, 8.825], [4.935, 8.606, 12.871], [8.118, 1.306, 7.274], [0.638, 2.219, 10.996], [2.485, 10.102, 15.907], [5.619, 5.34, 8.372], [3.707, 0.75, 11.113], [2.811, 0.368, 9.858], [0.817, 0.8, 18.18], [3.418, 9.474, 7.355], [6.358, 6.239, 11.903], [8.483, 7.932, 8.299], [3.922, 5.46, 12.319], [4.455, 5.193, 5.804], [5.246, 6.572, 5.441], [1.819, 4.564, 6.168], [9.17, 8.821, 17.242], [4.248, 5.209, 7.461], [2.435, 4.906, 12.111], [0.874, 3.66, 10.265], [2.21, 7.892, 14.909], [10.444, 4.748, 10.969], [0.328, 7.123, 8.764], [5.622, 3.639, 11.843], [5.642, 8.93, 14.25], [1.636, 6.204, 12.847], [0.644, 3.569, 8.672], [4.739, 2.2, 7.518], [10.146, 8.079, 6.39], [4.772, 8.794, 6.779], [7.916, 5.996, 11.64], [6.522, 4.073, 7.852], [7.016, 1.912, 6.24], [3.622, 9.763, 8.957], [6.17, 6.789, 7.899], [9.308, 0.496, 10.376], [5.922, 2.996, 6.762], [5.887, 7.631, 6.526], [7.719, 0.733, 10.211], [8.675, 8.676, 6.874], [1.739, 3.759, 13.011], [8.685, 10.321, 6.923], [2.365, 4.33, 10.595], [0.257, 4.085, 6.065], [2.465, 3.141, 6.689], [8.819, 6.7, 12.751], [2.119, 8.528, 7.208], [7.323, 1.287, 8.689], [10.026, 3.853, 7.518], [3.101, 0.407, 6.622], [5.366, 3.873, 5.502], [5.236, 5.164, 11.471], [0.922, 7.451, 7.271], [7.044, 3.128, 12.401], [6.964, 3.013, 14.03], [9.201, 5.213, 7.919], [3.15, 8.615, 16.084], [5.156, 5.286, 9.884], [3.167, 1.871, 7.37], [7.318, 8.254, 6.036], [9.694, 2.403, 22.37], [8.339, 9.407, 23.83], [3.088, 5.903, 23.84], [8.338, 5.902, 23.832], [9.706, 5.902, 22.363], [7.037, 4.15, 23.469], [9.706, 9.404, 22.361], [9.777, 6.002, 20.209], [10.471, 8.112, 17.891], [4.382, 9.403, 20.278], [1.792, 7.653, 23.47], [7.043, 7.654, 23.461], [0.957, 3.843, 19.434], [8.28, 0.667, 21.88], [5.889, 2.405, 23.898], [2.745, 1.231, 17.159], [5.12, 0.614, 19.473], [3.03, 4.145, 21.889], [9.765, 3.673, 14.689], [1.784, 0.655, 23.477], [6.917, 1.811, 19.11], [1.963, 6.379, 19.457], [6.085, 3.487, 16.829], [0.471, 1.171, 15.449], [0.41, 7.629, 19.704], [0.636, 2.403, 23.899], [5.559, 4.151, 22.085], [3.888, 4.238, 16.275], [2.721, 4.526, 19.813], [4.454, 5.903, 22.367], [0.31, 4.151, 22.087], [5.898, 5.908, 23.89], [7.908, 7.984, 17.763], [9.537, 2.179, 20.208], [3.042, 7.655, 21.886], [5.558, 0.657, 22.085], [4.442, 2.404, 22.376], [3.041, 1.014, 19.174], [1.386, 0.368, 20.041], [5.46, 7.364, 18.573], [5.899, 9.402, 23.891], [4.011, 4.224, 18.284], [5.569, 7.655, 22.073], [9.317, 3.473, 17.502], [7.037, 0.656, 23.469], [4.734, 2.533, 20.238], [4.453, 9.405, 22.369], [8.028, 3.84, 15.71], [3.08, 2.406, 23.858], [8.329, 0.478, 19.764], [8.281, 4.144, 21.881], [9.438, 4.101, 19.458], [0.647, 5.907, 23.894], [9.865, 9.573, 20.265], [3.088, 9.406, 23.841], [4.863, 5.75, 15.728], [0.31, 0.658, 22.086], [3.029, 0.667, 21.891], [5.976, 3.615, 18.87], [9.488, 8.976, 15.645], [1.785, 4.15, 23.476], [8.33, 2.405, 23.849], [4.277, 5.856, 20.331], [0.321, 7.654, 22.077], [4.832, 0.784, 17.473], [8.294, 7.655, 21.876], [3.709, 7.662, 19.456], [9.766, 1.553, 16.961], [7.852, 5.767, 15.759], [0.646, 9.4, 23.893], [7.483, 4.752, 19.172], [1.882, 9.025, 19.909], [7.022, 7.849, 19.599], [2.251, 5.152, 15.299], [8.02, 1.689, 16.067], [8.911, 10.376, 17.843], [6.94, 8.143, 14.761], [6.239, 7.049, 16.55], [10.133, 4.987, 12.99], [3.865, 2.356, 15.444], [1.294, 3.082, 14.893], [5.894, 1.499, 15.654], [8.689, 7.259, 14.66], [1.978, 3.018, 16.914], [0.024, 6.472, 14.725], [7.295, 1.761, 11.537], [6.802, 9.801, 19.814], [5.374, 10.41, 11.905], [0.638, 9.783, 14.523], [5.89, 0.063, 14.111], [3.047, 8.035, 17.545]]}, "structure_after_r2SCAN": {"cell_angstrom": [10.5, 10.5, 29.0], "elements": "O Si O O O O Si O O O Si O O O Si O O Si O Si O Si O O O Si O Si Si O Si Si O O O O Si O O O O O Si O O O O O Si Si Si Si O O O O O O O O Si O O Si Si Si O O Si O Si O Hf O O O Hf Hf Hf O O O Hf Hf O O O Hf Hf O O Hf O O O O Hf O O Hf Hf Hf O O O O O O Hf O Hf O O O O O Hf O Hf Hf O Hf O Hf O O O O O O Hf O Hf O O O O O Hf Hf O O O O Mg O O O O Yb Yb O Yb Yb Mg O O O O Yb Yb O O", "tags": "1010111101100101101110101000101111011100001000010010101001000001011011002222222111221221121211111221122211222111212121212121212122112212121112111111111111111111111", "positions_angstrom": [[8.199, 4.336, 12.07], [9.276, 6.598, 8.818], [1.33, 10.262, 10.255], [2.996, 5.014, 5.101], [6.809, 9.978, 10.534], [4.89, 8.592, 15.59], [1.749, 6.376, 14.467], [0.292, 0.086, 12.64], [1.563, 6.036, 6.832], [8.443, 6.28, 10.165], [0.246, 0.619, 11.102], [9.256, 2.443, 7.385], [2.486, 1.594, 8.825], [4.999, 8.571, 12.86], [8.118, 1.306, 7.274], [0.641, 2.201, 10.978], [2.694, 10.067, 15.826], [5.619, 5.34, 8.372], [3.631, 0.719, 11.152], [2.789, 0.354, 9.846], [1.03, 0.763, 18.077], [3.418, 9.474, 7.355], [6.439, 6.226, 11.94], [8.483, 7.932, 8.299], [3.971, 5.472, 12.272], [4.455, 5.193, 5.804], [5.246, 6.572, 5.441], [1.819, 4.564, 6.168], [9.38, 8.812, 17.169], [4.248, 5.209, 7.461], [2.495, 4.905, 12.029], [0.923, 3.637, 10.248], [2.383, 7.837, 14.871], [10.552, 4.761, 10.984], [0.328, 7.123, 8.764], [5.688, 3.653, 11.942], [5.794, 8.881, 14.198], [1.716, 6.197, 12.798], [0.644, 3.569, 8.672], [4.739, 2.2, 7.518], [10.146, 8.079, 6.39], [4.772, 8.794, 6.779], [7.996, 5.992, 11.657], [6.522, 4.073, 7.852], [7.016, 1.912, 6.24], [3.622, 9.763, 8.957], [6.17, 6.789, 7.899], [9.302, 0.462, 10.368], [5.922, 2.996, 6.762], [5.887, 7.631, 6.526], [7.721, 0.73, 10.202], [8.675, 8.676, 6.874], [1.828, 3.756, 12.954], [8.685, 10.321, 6.923], [2.439, 4.274, 10.532], [0.257, 4.085, 6.065], [2.465, 3.141, 6.689], [8.935, 6.678, 12.744], [2.119, 8.528, 7.208], [7.323, 1.287, 8.689], [10.026, 3.853, 7.518], [3.101, 0.407, 6.622], [5.366, 3.873, 5.502], [5.316, 5.163, 11.49], [0.922, 7.451, 7.271], [7.133, 3.12, 12.412], [7.133, 2.963, 14.04], [9.201, 5.213, 7.919], [3.327, 8.572, 16.024], [5.236, 5.248, 9.903], [3.167, 1.871, 7.37], [7.318, 8.254, 6.036], [9.888, 2.38, 22.258], [8.533, 9.384, 23.719], [3.282, 5.88, 23.729], [8.533, 5.879, 23.72], [9.901, 5.879, 22.252], [7.232, 4.127, 23.358], [9.901, 9.381, 22.25], [9.99, 5.976, 20.118], [10.678, 8.104, 17.825], [4.585, 9.376, 20.182], [1.986, 7.629, 23.359], [7.238, 7.63, 23.35], [1.169, 3.827, 19.358], [8.474, 0.644, 21.769], [6.083, 2.382, 23.787], [2.956, 1.185, 17.073], [5.311, 0.594, 19.38], [3.225, 4.122, 21.778], [9.958, 3.603, 14.693], [1.978, 0.632, 23.366], [7.09, 1.8, 19.064], [2.174, 6.351, 19.381], [6.306, 3.447, 16.778], [0.694, 1.114, 15.371], [0.625, 7.599, 19.621], [0.831, 2.38, 23.788], [5.754, 4.128, 21.974], [4.077, 4.203, 16.182], [2.941, 4.496, 19.704], [4.649, 5.88, 22.256], [0.505, 4.127, 21.976], [6.093, 5.885, 23.778], [8.104, 7.978, 17.666], [9.746, 2.158, 20.122], [3.237, 7.632, 21.774], [5.752, 0.634, 21.974], [4.636, 2.381, 22.265], [3.239, 0.956, 19.084], [1.573, 0.342, 19.93], [5.652, 7.349, 18.498], [6.094, 9.378, 23.78], [4.214, 4.221, 18.178], [5.764, 7.632, 21.962], [9.531, 3.417, 17.451], [7.231, 0.633, 23.357], [4.89, 2.521, 20.142], [4.648, 9.382, 22.258], [8.231, 3.799, 15.701], [3.274, 2.383, 23.747], [8.514, 0.473, 19.666], [8.475, 4.121, 21.77], [9.657, 4.07, 19.375], [0.841, 5.884, 23.783], [10.045, 9.546, 20.175], [3.282, 9.383, 23.73], [5.056, 5.708, 15.654], [0.505, 0.634, 21.975], [3.224, 0.644, 21.779], [6.167, 3.606, 18.789], [9.682, 8.968, 15.571], [1.98, 4.127, 23.365], [8.525, 2.382, 23.738], [4.481, 5.824, 20.238], [0.515, 7.631, 21.966], [5.037, 0.737, 17.395], [8.488, 7.632, 21.765], [3.906, 7.64, 19.374], [9.985, 1.518, 16.861], [8.045, 5.719, 15.707], [0.841, 9.377, 23.781], [7.696, 4.704, 19.084], [2.068, 9.005, 19.853], [7.222, 7.862, 19.487], [2.432, 5.102, 15.223], [8.226, 1.641, 16.027], [9.134, 10.361, 17.776], [7.104, 8.1, 14.69], [6.425, 7.003, 16.477], [10.22, 4.951, 12.993], [4.083, 2.32, 15.364], [1.5, 3.022, 14.814], [6.108, 1.474, 15.578], [8.864, 7.241, 14.627], [2.198, 2.971, 16.84], [0.181, 6.433, 14.718], [7.344, 1.78, 11.51], [7.004, 9.796, 19.724], [5.35, 10.386, 11.878], [0.831, 9.747, 14.423], [6.03, 0.013, 14.064], [3.213, 8.03, 17.502]]}, "run_times": ["melt and quench of 2 cells with the learned potential PET-MAD, 64 runs (163 atoms): 2,110 to 5,695 s each on 4 vCPUs (AMD EPYC, Intel Xeon).", "r²SCAN relaxation in VASP, 128 runs (163 atoms): 940 to 15,876 s each on 16 vCPUs (AMD EPYC, Intel Xeon).", "HSE06 single point in VASP, 4 runs (163 atoms): 1,570 to 2,206 s each on 16 vCPUs (AMD EPYC)."]}